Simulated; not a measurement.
{"fragment": "Al(CH3CH(CH2)CH3)3Cl", "formula": "AlC12H27Cl", "abbreviations": {"CH3CH(CH2)CH3": "isobutyl, C4H9"}, "face": "Al₃Ta(110)", "about": "Part of a network of reactions for the thermal atomic layer deposition of Al3Ta on itself. The slab was cut from the crystal at rev-vdW-DF2's lattice (a = 3.846, c = 8.550 Å), and is 8.1 Å thick, with its lowest 57% of atoms held and Al outermost. In rev-vdW-DF2 it had the lowest surface energy of 23 endings of 9 low-index faces that aren't polar, each in its smallest cell, at chemical potentials midway between those of the film's equilibria with its two neighbouring solids. In rev-vdW-DF2's tests of this slab with Cl, CO and an adatom, a finer k-mesh than the energies' moved an energy of adsorption by up to 0.01 eV (0.7%), a wider cell (where the site was the same) by 0.01 eV (0.6%), and more held layers by 0.04 eV (2.3%), where the percentages are of those energies' mean size.", "method": "Plane-wave PAW DFT. rev-vdW-DF2 made the structures and vibrations, from starts that learned potentials proposed, and r²SCAN+rVV10, optB88-vdW and RPBE are single points on those structures. optB88-vdW is close kin to rev-vdW-DF2, so their agreement shows little, and RPBE has no dispersion, so it binds large fragments too weakly. A star marks what is adsorbed. Each fragment is alone in its cell on a clean face, where a film that grows is crowded and rough. Energies are electronic, with no zero-point energy unless they say so. The slab is Al88Ta24, with its lowest 64 atoms held, in a cell of 1.86 nm² by 27.5 Å, with a dipole correction. Its k-mesh is 2×2 shifted for structures and 3×3 shifted for energies, which are extrapolated from a Gaussian smearing of 0.2 eV. Each energy had a search for lower electronic states. rev-vdW-DF2's also tested for a magnet, and the other methods have spin only where it found one. Free molecules and solids were relaxed in rev-vdW-DF2 too, in cells and meshes of their own, and each method has one cutoff for them and the slab. Atoms count as bonded within 1.22 times the sum of their covalent radii plus 0.1 Å, and hollows of different stacking aren't told apart. Wavenumbers are with the slab held still, so by the reduced mass the stretch of a bond to one of its atoms is too low, by up to about half where that atom is much the lighter.", "search": "The learned potential PET-MAD relaxed 112 starts, which were made by docking it at random sites. It then tried 96 changes to the lowest. Another learned potential relaxed 144 more starts. DFT relaxed 4 of the proposed structures.", "known_errors": ["Against 9 binding energies of H, O and small molecules on Ru, Rh and Ir, derived from measurements, the mean absolute error was 0.33 eV (29% of the mean size) in rev-vdW-DF2, 0.49 (43%) in r²SCAN+rVV10, 0.33 (29%) in optB88-vdW and 0.29 (25%) in RPBE. In rev-vdW-DF2, all of them were too strong. RPBE's error is mostly that of NH₃ and two alkanes, which it binds too weakly or not at all. In rev-vdW-DF2, 7 differences between them of over 0.2 eV (0.61 on average) were 25% off, and 100% had the right sign. So rev-vdW-DF2 missed our pass mark (0.2 eV and 25%, with differences under 50% off and 85% right in sign). Trends between faces are barely tested. No measured case had a halogen, a precursor or a large ligand, or was on Mo or a compound.", "In all 26 whole reactions that were checked against tabulated enthalpies (of metal halides, carbonyls and RuO₄), all four methods put the way from the gaseous precursor to the film too far uphill, by a mean 1.6 to 1.9 eV a molecule (47% to 57% of the mean size). Their spread doesn't show this error, and how it's shared among the steps is unknown.", "A random 75 early fragments were searched again, about three times as hard and from another seed. In rev-vdW-DF2 that found a state over 0.1 eV lower (3% of a mean formation energy) in 6 of them, by at most 0.8 eV. The larger ones among them had had about 50 to 65 starts on PET-MAD, where later ones have 112."], "first_starts_that_became_something_else_on_PET-MAD": {"Al(CH3CH(CH2)CH3)2Cl* + CH3CH(CH2)CH3*": 9, "Al(CH3CH(CH2)CH3)2* + CH3CH(CH2)CH3* + Cl*": 4, "Al(CH3CH(CH2)CH3)3* + Cl*": 4, "Al(CH3CH(CH2)CH3)Cl* + 2 CH3CH(CH2)CH3*": 2, "others": 1}, "formation_energy_eV": {"reaction": "Al(solid) + 12 CH4(g) + HCl(g) → Al(CH3CH(CH2)CH3)3Cl* + 11 H2(g)", "rev-vdW-DF2": 4.83, "r²SCAN+rVV10": 5.72, "optB88-vdW": 4.32, "RPBE": 8.47, "range": "4.15 eV, 71% of their mean size (1.40 eV without RPBE)", "signs": "agree"}, "in_rev-vdW-DF2": {"bonded": "Cl to 1 Al", "bonds_to_the_slab_Å": {"Cl41–Al(s)": [2.37]}, "own_bonds_Å": {"Al1–C2": 1.99, "C2–C5": 1.54, "C5–C7": 1.53, "C5–C11": 1.53, "Al1–C15": 1.99, "C15–C18": 1.54, "C18–C20": 1.53, "C18–C24": 1.53, "Al1–C28": 2.04, "C28–C31": 1.52, "C31–C33": 1.53, "C31–C37": 1.53, "Al1–Cl41": 2.4}, "bader_charge_e": -0.98, "bader_charges_e": {"Al1": 2.27, "C2": -0.66, "C5": 0.09, "C7": 0.03, "C11": 0.01, "C15": -0.65, "C18": 0.08, "C20": 0.02, "C24": 0.01, "C28": -0.65, "C31": 0.08, "C33": 0.02, "C37": 0.02, "Cl41": -0.87}, "work_function_eV": {"clean": 4.01, "with_it": 4.3}, "largest_move_of_a_slab_atom_Å": 0.15, "poses_and_their_eV_above_it_on_the_structures_mesh": [["Cl to 1 Al", 0.0], ["Cl to 1 Al", 0.08], ["Cl to 1 Al", 0.11]], "structure_Å": "Al1 0.00 0.00 4.05; C2 -0.67 -1.42 5.27; H3 0.05 -1.48 6.11; H4 -1.61 -1.06 5.73; C5 -0.91 -2.84 4.73; H6 0.04 -3.22 4.31; C7 -1.34 -3.80 5.85; H8 -2.30 -3.48 6.29; H9 -0.59 -3.82 6.66; H10 -1.47 -4.83 5.48; C11 -1.95 -2.87 3.61; H12 -2.91 -2.43 3.94; H13 -2.16 -3.90 3.28; H14 -1.61 -2.30 2.72; C15 1.19 1.42 4.78; H16 1.95 0.98 5.45; H17 0.53 2.00 5.45; C18 1.88 2.38 3.78; H19 1.27 2.46 2.86; C20 2.03 3.80 4.34; H21 1.05 4.23 4.61; H22 2.65 3.79 5.25; H23 2.51 4.47 3.61; C24 3.25 1.84 3.36; H25 3.17 0.84 2.89; H26 3.91 1.74 4.24; H27 3.75 2.52 2.65; C28 -1.27 0.76 2.64; H29 -1.61 -0.17 2.14; H30 -0.53 1.31 2.02; C31 -2.45 1.65 3.01; H32 -3.01 1.95 2.07; C33 -3.49 0.91 3.85; H34 -4.37 1.55 4.03; H35 -3.08 0.62 4.83; H36 -3.83 -0.01 3.34; C37 -2.01 2.97 3.64; H38 -2.87 3.64 3.78; H39 -1.27 3.49 3.01; H40 -1.55 2.80 4.63; Cl41 1.31 -1.28 2.49; Al(s) 0.97 -1.16 0.14"}, "run_times": ["a search for a fragment's poses with the learned potential PET-MAD (153 atoms): 1,219 s on 16 vCPUs (AMD EPYC).", "relaxations with a learned potential, and not DFT (153 atoms): 41 s on one shared H100.", "rev-vdW-DF2 relaxation of a slab, 5 runs (112 to 153 atoms): 74 to 589 s each on 16 vCPUs (AMD EPYC, Intel Xeon).", "rev-vdW-DF2 single point on a slab, with a search for lower electronic states, 2 runs (112 atoms): 42 to 577 s each on 16 vCPUs (AMD EPYC).", "r²SCAN+rVV10 single point on a slab, with a search for lower electronic states, 2 runs (112 to 153 atoms): 257 to 382 s each on 16 vCPUs (AMD EPYC).", "optB88-vdW single point on a slab, with a search for lower electronic states, 2 runs (112 to 153 atoms): 96 to 103 s each on 16 vCPUs (AMD EPYC).", "RPBE single point on a slab, with a search for lower electronic states, 2 runs (112 to 153 atoms): 89 to 109 s each on 16 vCPUs (AMD EPYC, Intel Xeon).", "a run of the DFT code that needed more memory (153 atoms): 417 s on 16 vCPUs (Intel Xeon).", "rev-vdW-DF2 single point on a slab, with a search for lower electronic states (153 atoms): 198 s on 32 vCPUs (AMD EPYC).", "rev-vdW-DF2 force constants of an adsorbate by finite differences in the DFT code, 7 runs (153 atoms): 1,019 to 3,340 s each on 16 vCPUs (AMD EPYC, Intel Xeon)."]}